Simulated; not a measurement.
{"formula": "C15H14N3O2Pd", "space_group": "P-1", "property": "spin–orbit splittings at the band edges", "method": {"name": "r²SCAN with spin–orbit coupling", "program": "dft", "known_error": "In our tests on 11 semiconductors with no atom heavier than tellurium, r²SCAN's split-off energies were typically 5% under the measured ones (in Carrier and Wei, arXiv:cond-mat/0403409), while its gaps are usually too narrow, and its spin splittings have had only one test against measurement (Sakano et al., arXiv:1205.3005)."}, "notes": ["The bands, and so the gap, were made self-consistent with spin–orbit coupling, with no atom moved.", "The crystal has an inversion, which with time reversal keeps every level twofold, so no band's spins are split.", "Coordinates of k are in the reciprocal axes of the conventional cell."], "caution": "The crystal's structure or ground state is in some doubt; see the notes after the results.", "structure": {"cell": {"a": 6.218, "b": 10.137, "c": 11.028, "alpha": 86.79, "beta": 80.43, "gamma": 77.74}, "sites": [["N", "2i", -0.0047, 0.389, 0.2833], ["N", "2i", 0.15, 0.509, 0.6718], ["N", "2i", 0.1434, 0.3314, 0.353], ["H", "2i", 0.0418, 0.1065, 0.5338], ["H", "2i", 0.0142, 0.4443, 0.9055], ["H", "2i", 0.0277, 0.1891, 0.1917], ["H", "2i", 0.1404, 0.7316, 0.4486], ["H", "2i", 0.1201, 0.7626, 0.0179], ["H", "2i", 0.2208, 0.8746, 0.3655], ["H", "2i", 0.1679, 0.6608, 0.2168], ["H", "2i", 0.2513, 0.0257, 0.6863], ["H", "2i", 0.255, 0.3437, 0.058], ["H", "2i", 0.2432, 0.9816, 0.0931], ["H", "2i", 0.2995, 0.6593, 0.9034], ["H", "2i", 0.3514, 0.8182, 0.9296], ["H", "2i", 0.3895, 0.1286, 0.847], ["H", "2i", 0.409, 0.5565, 0.367], ["Pd", "2i", 0.1667, 0.4165, 0.5112], ["C", "2i", 0.1309, 0.8402, 0.4506], ["C", "2i", 0.1937, 0.4204, 0.8797], ["C", "2i", 0.1886, 0.1441, 0.2163], ["C", "2i", 0.2673, 0.2085, 0.3054], ["C", "2i", 0.2875, 0.4482, 0.7594], ["C", "2i", 0.2939, 0.7306, 0.9753], ["C", "2i", 0.3107, 0.0269, 0.1612], ["C", "2i", 0.33, 0.3641, 0.9646], ["C", "2i", 0.3476, 0.6384, 0.1886], ["C", "2i", 0.4074, 0.9775, 0.7153], ["C", "2i", 0.4343, 0.8116, 0.5577], ["C", "2i", 0.4381, 0.6675, 0.0681], ["C", "2i", 0.4725, 0.1424, 0.3426], ["C", "2i", 0.4836, 0.0351, 0.8057], ["C", "2i", 0.5177, 0.419, 0.7257], ["O", "2i", 0.2235, 0.8725, 0.5539], ["O", "2i", 0.4685, 0.2707, 0.5216]], "relaxed_in": "r²SCAN+rVV10", "starting_structure": "a measured one from the Crystallography Open Database"}, "values": {"r²SCAN_gap_without_the_coupling_eV": 1.73, "r²SCAN_gap_with_the_coupling_eV": 1.71, "valence_top_at": "Γ", "conduction_bottom_at": "zone-boundary point k = (0, 0.5, 0.5)", "valence_spin_splitting_meV": 0, "valence_spin_splitting_coefficient_α_eV_Å": 0, "conduction_spin_splitting_meV": 0, "conduction_spin_splitting_coefficient_α_eV_Å": 0}, "ground_state": {"method": "r²SCAN+rVV10", "program": "dft", "energy_above_hull_meV_per_atom": 258, "magnetic_order": "none"}, "notes_on_the_results": {"notes": ["Without the coupling, neither edge is a threefold level that lies clear of the other bands, so no split-off energy is given.", "The remaining notes are on the crystal's structure and ground state.", "Its volume ends 6% smaller and its cell's a ends 6% shorter than in the measured structure from which it began. The calculation leaves out thermal and zero-point expansion.", "In our tests on crystals of molecules, so narrow a gap in r²SCAN+rVV10 was typically 25 to 40% narrower than HSE06's."]}, "run_times": {"this_property": ["r²SCAN single point, 2 runs (70 atoms): 9 s (16 k-points) and 54 s (72 k-points) on 16 vCPUs (Intel Xeon).", "r²SCAN single point with band energies, 2 runs (70 atoms, 16 k-points): 19 s (bands at 79 k-points) and 34 s (bands at 37 k-points) on 16 vCPUs.", "r²SCAN+SOC single point with band energies (70 atoms, 16 k-points, with a search for the band edges over many further k-points): 36 s on 16 vCPUs (AMD EPYC).", "Together these used 41 vCPU-minutes."]}}